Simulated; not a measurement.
{"formula": "Cd3ZnO4", "space_group": "Pmn2_1", "property": "point defect", "of": {"defect": "interstitial Cd"}, "method": {"name": "r²SCAN supercell at one k-point, searched from several starting structures in PBEsol, relaxed in VASP, given its energies by single points in our DFT code, corrected for its size, and set against HSE06's band edges", "program": "VASP 6.6.1 for the supercells' structures, with our DFT code for their energies, our DFT code for the band edges and the permittivity, and pydefect 0.10.1 for the correction", "known_error": "This sort of defect wasn't checked systematically, but donors' levels deeper than 0.1 eV were 0.4 eV from measured ones on average, and anion vacancies' 0.6 eV; formation energies were 0.5 eV off for Schottky and Frenkel pairs, nearly all in halides, and a like calculation of neutral oxygen vacancies was 0.8 eV off. All those tests but the oxygen vacancies' had VASP's energies for the supercells, and not our DFT code's. The cells weren't relaxed again in our DFT code, which would usually change the energies only slightly."}, "notes": ["Only its likeliest places were calculated, so a lower one may have been missed. Only the nearest neighbours are listed, so longer bonds may be left out.", "The remaining notes are on the crystal's structure and ground state.", "The gap of an oxide of Zn, Cd, In or tetravalent Sn in r²SCAN is often half the real one."], "caution": "Some of these results are doubtful; see the notes after them.", "structure": {"cell": {"a": 7.052, "b": 6.117, "c": 5.57}, "sites": [["Cd", "2a", 0, 0.1581, 0], ["Cd", "4b", 0.2477, 0.3307, 0.498], ["Zn", "2a", 0, 0.8292, 0.4963], ["O", "2a", 0, 0.1361, 0.6028], ["O", "2a", 0, 0.8259, 0.1433], ["O", "4b", 0.233, 0.6771, 0.6003]], "relaxed_in": "r²SCAN", "starting_structure": "a calculated one from the Alexandria database"}, "values": {"host_band_gap_eV": 1.3, "stable_charges": [2, 1, 0], "further_charges_may_be_stable": true, "transition_levels": [{"charges": "+2/+1", "above_valence_band_eV": 1.26, "below_conduction_band_eV": 0.05, "kind": "shallow donor"}, {"charges": "+1/0", "above_valence_band_eV": 1.29, "below_conduction_band_eV": 0.01, "kind": "shallow donor"}], "formation_energy_with_fermi_level_at_valence_band_top_eV": {"+2": -2.06, "+1": -0.8, "0": 0.49}, "formation_energy_with_fermi_level_in_mid_gap_eV": -0.75, "growth_for_these_energies": {"favours_the_defect": "most", "chemical_potentials_from_elements_at_0_K_eV": {"Cd": 0.0}, "in_equilibrium_with": ["the phases into which the crystal would decompose, in its place", "elemental Cd"]}, "opposite_growth": {"chemical_potentials_from_elements_at_0_K_eV": {"Cd": -1.41}, "in_equilibrium_with": ["the phases into which the crystal would decompose, in its place", "O₂ gas at 1000 K and 1 bar", "solid CdO from the Materials Project"], "adds_to_formation_energy_eV": 1.41}}, "ground_state": {"method": "r²SCAN", "program": "our DFT code", "energy_above_hull_meV_per_atom": 62, "magnetic_order": "none"}, "notes_on_the_results": {"notes": ["Charges from +2 to 0 were calculated, in a supercell of 64 atoms whose images lie 10.9 Å apart. There, at one mean-value k-point, away from Γ, VASP relaxed six defect structures with PBEsol, and then, with r²SCAN, the best at each charge that the defect held. A relaxation stops, often at its first step in the second functional, once it is predicted to gain under 4 meV more in the first or 8 meV in the second, and that gain is counted. One that runs out of steps may have up to 50 meV left. The size correction (after Kumagai and Oba) uses a static permittivity of 10.8 to 11.8 by axis, from our DFT code's perturbation theory with r²SCAN. That functional gives this crystal a direct gap of only 0.27 eV, so the permittivity is a rough one, from a coarse k-mesh that avoids the points of high symmetry.", "Aligned by the mean electrostatic potential, HSE06's valence-band top lies 0.73 eV below r²SCAN's, and its conduction-band bottom 0.31 eV above r²SCAN's, whose gap is 0.26 eV with the supercell's settings. Unless it is said below, a deep level stays put while those edges move, so its depth changes by that edge's shift.", "The formation energies and levels are from single points in our DFT code with r²SCAN, at the same k-point, on the structures that VASP relaxed: the perfect cell's and the defect's at a charge of +2. The elements' energies are our DFT code's too, as the chemical potentials are. The structures, the spins, the orbitals that decide which states count and the band masses are VASP's. So are r²SCAN's own gap and band edges above.", "The level (+2/+1) is shallow: no deeper state of its electron was found by a search that began in PBEsol, and a hydrogen-like model with a calculated band mass of 0.11 free-electron masses binds it by roughly 0.046 eV. The level (+1/0) is shallow: no deeper state of its electron was found by a search that began in PBEsol, and a hydrogen-like model with a calculated band mass of 0.11 free-electron masses binds it by roughly 0.012 eV.", "At a charge of +2, it has 6 O at 2.24 to 2.45 Å, 1 Zn at 2.57 Å and 2 Cd at 2.68 Å.", "These energies put the crystal 62 meV per atom above its competing phases of other formulas, so it is taken as level with them, which narrows the chemical potentials' range or fixes them.", "No run was made at a negative charge, since the search stops where PBEsol shows no level of the defect's own for more electrons, so such a state isn't ruled out.", "O₂ is taken as no richer than at 1000 K and 1 bar, and all else is at 0 K. With the Fermi level less than 1.03 eV above the valence-band top its energy is below zero, so it would form until it had pushed the Fermi level back. No growth is in equilibrium with so unstable a crystal. Its own atoms' chemical potentials are on average 0.06 eV higher than those that are used, and one element's may be many times that, which would shift the formation energies, but not the levels."]}, "run_times": {"this_property": ["Our DFT code, r²SCAN single point (16 atoms, 48 k-points): 9 s on 4 vCPUs (AMD EPYC 9R45).", "Our DFT code, HSE06 single point (16 atoms, 64 k-points): 3.6 min on 16 vCPUs (AMD EPYC 7R43).", "Our DFT code, r²SCAN single point with band energies (16 atoms, 72 k-points, bands at 4 k-points): 23 s on 4 vCPUs (Intel Xeon 6975P-C).", "Our DFT code, r²SCAN DFPT permittivity and Born charges with their ground state (16 atoms, 36 k-points): 8.4 min on 4 vCPUs (AMD EPYC 9R45).", "Our DFT code, r²SCAN DFPT Γ-point phonons with their ground state (16 atoms, 36 k-points): 23 min on 16 vCPUs (AMD EPYC).", "pydefect, finite-size charge corrections, 5 runs: 2 to 3 s each on 4 vCPUs, summing to 12 s.", "Our DFT code, r²SCAN single point, 2 runs (1 k-point): 32 s (65 atoms, charged cell) and 55 s (64 atoms) on 4 vCPUs (Intel Xeon).", "Its runs, timed or not, include those on the perfect crystal, and any on an element, but not those behind its hull of competing phases."]}}